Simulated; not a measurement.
{"formula": "Ca2Pd6Bi", "space_group": "C2/m", "property": "relaxed structure and formation energy", "method": {"name": "r²SCAN", "program": "dft", "known_error": "On alloys and other crystals with few anions or none in our tests, it missed measured formation enthalpies by 0.05 eV per atom and volumes by 1.5% on average. Its competing phases and elements may have used any of our builds. Put on one zero, their energies agreed within 0.13 meV per atom in nine of ten, but about one magnetic run in fifty ended in another state."}, "notes": ["A learned potential took the relaxation's first steps, and DFT finished it. No distortion of lower symmetry was looked for, except any that an order of spins or orbitals brings, so the crystal may be unstable against one.", "The values with spin–orbit coupling rest on a further run, with no atom moved. All the others leave it out. In our tests on four compounds of Pb, formation energies lay 0.12 eV per atom below measured enthalpies on average without the coupling, and 0.03 below with it.", "The hull is built from a list of measured and predicted phases of these elements, in the same method. Most of those were relaxed by a learned potential and then loosely by DFT, which in a few left the potential's cell as it was.", "In our tests the cohesive energies of 22 transition metals missed by 0.4 eV per atom on average, and a compound carries its elements' errors in proportion.", "Without spin–orbit coupling, which lowers free atoms of Tl, Pb, Bi and Po, the cohesive energy is too high.", "The states at the Fermi level are averaged over about 0.1 eV.", "A label such as Pd1 counts that element's sites, in the structure's order.", "The formation energy is relative to fcc Ca, fcc Pd (ferromagnetic in r²SCAN, unlike the real metal; the moments lower that metal by about 10 meV per Pd atom) and rhombohedral Bi.", "Our list of phases has no other structure of this formula, so none was compared."], "structure": {"cell": {"a": 9.91, "b": 5.701, "c": 6.461, "beta": 103.87}, "sites": [["Ca", "4i", 0.3602, 0, 0.1744], ["Pd", "4i", 0.1191, 0, 0.6738], ["Pd", "8j", 0.1406, 0.2628, 0.3269], ["Bi", "2a", 0, 0, 0]], "relaxed_in": "r²SCAN", "before_relaxation": {"source": "a calculated one from the Alexandria database", "space_group": "C2/m", "cell": {"a": 10.022, "b": 5.799, "c": 6.449, "beta": 103.97}, "sites": [["Ca", "4i", 0.3596, 0, 0.1765], ["Pd", "4i", 0.1208, 0, 0.6757], ["Pd", "8j", 0.1389, 0.2647, 0.3266], ["Bi", "2a", 0, 0, 0]]}}, "values": {"formation_energy_eV_per_atom": -0.525, "energy_above_hull_meV_per_atom": 46, "cohesive_energy_eV_per_atom": 3.97, "band_gap_eV": 0.0, "states_at_fermi_level_per_eV_per_atom": 0.48, "unenhanced_sommerfeld_coefficient_mJ_per_K2_per_mol_of_atoms": 1.12, "density_g_per_cm3": 8.69, "volume_Å3_per_atom": 19.69, "magnetic_order": "none", "formation_energy_with_spin_orbit_eV_per_atom": -0.504, "band_gap_with_spin_orbit_eV": 0.0, "states_at_fermi_level_with_spin_orbit_per_eV_per_atom": 0.44, "dimensions_of_bonding": 3, "is_polar": false, "nearest_neighbours_Å": {"Pd–Bi": 2.65, "Ca–Pd": 3.0}, "neighbours": {"Ca": "11 Pd (6 at 3.00 to 3.03 and 5 at 3.50 to 3.53 Å) and 3 Bi (2 at 3.47 and 1 at 3.48 Å)", "Pd1": "1 Bi at 2.65 Å, 7 Pd at 2.74 to 2.98 Å and 3 Ca (2 at 3.01 and 1 at 3.53 Å)", "Pd2": "1 Bi at 2.69 Å, 6 Pd at 2.70 to 3.00 Å and 4 Ca (2 at 3.00 to 3.03 and 2 at 3.50 to 3.51 Å)", "Bi": "6 Pd (2 at 2.65 and 4 at 2.69 Å) and 6 Ca (4 at 3.47 and 2 at 3.48 Å) [distorted icosahedron]"}, "shortest_distances_of_other_pairs_Å": {"Ca–Ca": 3.95}, "lowest_mixture_of_other_formulas": [{"formula": "Ca2Pd9Bi3", "space_group": "Cmcm", "share_of_atoms": 0.444, "formation_energy_eV_per_atom": -0.474, "structure_is_by_analogy": true}, {"formula": "CaPd2", "space_group": "Fd-3m", "share_of_atoms": 0.429, "formation_energy_eV_per_atom": -0.716, "structure_is_from": "the Materials Project"}, {"formula": "CaPd6Bi", "space_group": "Fm-3m", "share_of_atoms": 0.127, "formation_energy_eV_per_atom": -0.417, "structure_is_from": "our own calculations"}], "energy_above_that_mixture_meV_per_atom": 46}, "notes_on_the_results": {"notes": ["No lower state came from starting with parallel spins."]}, "run_times": {"relaxation_and_ground_state": ["The learned potential PET-MAD, first guess at the structure, which DFT may not use (9 atoms): 15 s on 4 vCPUs (AMD EPYC).", "r²SCAN single point, 4 runs (9 atoms): from 13 s (48 k-points, spin-polarised) to 25 s (180 k-points, spin-polarised, light settings) on 4 vCPUs (AMD EPYC), summing to 67 s.", "r²SCAN single point (9 atoms, 480 k-points): 10 s on 16 vCPUs (AMD EPYC).", "r²SCAN relaxation (9 atoms, 245 k-points, 5 steps): 13 s on 16 vCPUs (AMD EPYC).", "r²SCAN single point with band energies (9 atoms, 240 k-points, bands at 375 k-points): 31 s on 16 vCPUs (AMD EPYC).", "r²SCAN single point with density of states (9 atoms, 100 k-points, 800-point k-mesh for the density of states): 13 s on 16 vCPUs (AMD EPYC).", "r²SCAN+SOC single point with density of states (9 atoms, 100 k-points, 800-point k-mesh for the density of states): 38 s on 16 vCPUs (AMD EPYC).", "Together these used 33 vCPU-minutes."]}}